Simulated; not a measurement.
{"formula": "Tl2HgO2", "space_group": "P2_1/c", "property": "Bader charges", "method": {"name": "r²SCAN+rVV10, with Bader's analysis of the density", "program": "our DFT code", "known_error": "In our tests on over 100 crystals, our DFT code's and VASP's mean charges of an element differed by 0.01 e in the median, and by about 0.3 e at most, in perchlorates, where our DFT code's match a calculation with all the electrons."}, "notes": ["A Bader charge is not an oxidation state: in a salt it's usually smaller, and in an alloy it also counts how the atoms share the space.", "Our own script averages the atoms' charges, and gives any maximum of the density on a bond between two like atoms of a non-metal or metalloid to those atoms.", "The values leave out spin–orbit coupling.", "The remaining notes are on the crystal's structure and ground state.", "The gap in r²SCAN+rVV10 is typically 20 to 30% too narrow, by our tests."], "values": {"mean_charges_e": {"Tl": 0.67, "Hg": 0.8, "O": -1.06}, "mean_basin_volumes_Å3": {"Tl": 26.9, "Hg": 24.1, "O": 13.9}}, "structure": {"cell": {"a": 10.464, "b": 6.043, "c": 6.906, "beta": 104.77}, "sites": [["Tl", "4e", 0.0936, 0.2381, 0.4649], ["Tl", "4e", 0.421, 0.2605, 0.3746], ["Hg", "4e", 0.2404, 0.7452, 0.3335], ["O", "4e", 0.0664, 0.6255, 0.352], ["O", "4e", 0.4148, 0.6372, 0.815]], "relaxed_in": "r²SCAN+rVV10", "starting_structure": "a calculated one from the Alexandria database"}, "ground_state": {"method": "r²SCAN+rVV10", "program": "our DFT code", "energy_above_hull_meV_per_atom": 30, "magnetic_order": "none"}, "notes_on_the_results": {"notes": ["The remaining notes are on the crystal's structure and ground state.", "The crystal lies 30 meV per atom above another structure of this formula, one built by analogy with a form of K₂HgO₂, in space group C2/m."]}, "run_times": {"this_property": ["Our DFT code, r²SCAN+rVV10 single point with Bader charges (20 atoms, 90 k-points): 16 s on 16 vCPUs (Intel Xeon)."]}}